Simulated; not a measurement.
{"formula": "C4H4Cl4O3", "space_group": "P2_1/c", "property": "effective masses", "method": {"name": "r²SCAN+rVV10 without spin–orbit coupling or phonons, as the bare bands' conductivity masses, averaged over each edge's carriers at 300 K", "program": "The DFT code and BoltzTraP2 26.3.1"}, "notes": ["A carrier's mass is the harmonic mean over directions.", "The distance to the next band is the least at one k-point, among the states within 0.1 eV of the edge.", "A density-of-states mass gives the effective density of states at 300 K, and can lie under the conductivity mass where a band isn't parabolic.", "Values are capped at 50 mₑ. A heavier mass is only rough, and the interpolation's noise can make it far too light.", "Coordinates of k are in the reciprocal axes of the conventional cell.", "The remaining notes are on the crystal's structure and ground state.", "In a crystal of molecules, the gap in r²SCAN+rVV10 was typically 35 to 45% narrower than by G₀W₀ in our tests."], "values": {"electron_mass_mₑ": "over 50", "electron_masses_by_direction_mₑ": {"at 11° from the normal to the ab plane": 49, "at 11° from a": "over 50", "along b": "over 50"}, "electron_density_of_states_mass_mₑ": 24, "effective_density_of_conduction_states_at_300_K_per_cm3": 3e+21, "conduction_bottom_at": "zone-boundary point k = (0.5, 0, 0)", "distance_to_the_next_conduction_band_eV": 0.0, "hole_mass_mₑ": 21, "hole_masses_by_direction_mₑ": {"at 12° from c": 12, "at 12° from the normal to the bc plane": 26, "along b": 50}, "hole_density_of_states_mass_mₑ": 19, "effective_density_of_valence_states_at_300_K_per_cm3": 2e+21, "valence_top_at": "zone-boundary point k = (0.5, 0, 0)", "distance_to_the_next_valence_band_eV": 0.0}, "structure": {"cell": {"a": 10.527, "b": 8.865, "c": 9.872, "beta": 117.47}, "sites": [["C", "4e", 0.1643, 0.172, 0.3382], ["C", "4e", 0.1886, 0.1603, 0.8638], ["C", "4e", 0.2873, 0.5255, 0.8177], ["C", "4e", 0.3259, 0.6827, 0.8841], ["H", "4e", 0.0899, 0.101, 0.7908], ["H", "4e", 0.2209, 0.1362, 0.9833], ["H", "4e", 0.3102, 0.7384, 0.2931], ["H", "4e", 0.4369, 0.6842, 0.9718], ["O", "4e", 0.114, 0.1351, 0.1854], ["O", "4e", 0.1519, 0.5238, 0.6941], ["O", "4e", 0.2867, 0.0842, 0.4177], ["Cl", "4e", 0.0327, 0.1236, 0.4032], ["Cl", "4e", 0.2161, 0.7391, 0.968], ["Cl", "4e", 0.3261, 0.0966, 0.8208], ["Cl", "4e", 0.4228, 0.0258, 0.2565]], "relaxed_in": "r²SCAN+rVV10", "starting_structure": "a measured one from the Crystallography Open Database"}, "ground_state": {"method": "r²SCAN+rVV10", "program": "dft", "energy_above_hull_meV_per_atom": 366, "magnetic_order": "none"}, "notes_on_the_results": {"notes": ["Electrons, whose edge lies at the zone-boundary point k = (0.5, 0, 0): 48.8 mₑ at 11° from the normal to the ab plane, 150 at 11° from a and 190 along b, with a harmonic mean of 93. Their density-of-states mass, with all bands and valleys, is 24.5 mₑ. At the edge's own wavevector, the next band lies 0.02 eV higher. Among the states within 0.1 eV of the edge, that vertical distance falls to zero.", "The remaining notes are on the crystal's structure and ground state.", "Its volume ends 7% smaller than in the measured structure from which it began. The calculation leaves out thermal and zero-point expansion."], "on_the_method": {"known_error": "We have no test on crystals of molecules or on bands as narrow as its electrons' and holes', whose masses depend strongly on the functional, and whose real carriers often hop as small polarons."}}, "run_times": {"this_property": ["r²SCAN+rVV10 single point with band energies, 6 runs (60 atoms, 16 k-points): from 18 s (bands at 2 k-points) to 3.2 min (bands at 320 k-points) on 16 vCPUs, summing to 7.3 min.", "BoltzTraP2, band interpolation and Boltzmann transport (60 atoms, 22 bands, 200 irreducible k-points): 5 s on 4 vCPUs (Intel Xeon).", "Together these used 2.0 vCPU-hours."]}}